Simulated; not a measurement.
{"material": "amorphous Hf₅₅Zr₂₆Ti₁₉ oxide", "nominal_atomic_percent": {"Hf": 18.33, "O": 66.67, "Ti": 6.33, "Zr": 8.67}, "how_its_cells_were_made": "The learned potential PET-MAD-S 1.6 cooled 6 melts of about 100 atoms (starting temperature 4200 to 4500 K) at 92 to 300 K/ps, with its pressure corrected to DFT's, to 45% of their starting temperature, and then to 300 K in a few ps. VASP, in r²SCAN+rVV10 without spin, then relaxed each glass's atoms and volume at 0 K. Springs kept the hot anions from pairing. So fast a quench leaves more disorder than a real glass has, and the composition may really crystallise or unmix.", "cell": "Number 6 of 6. One cell's values scatter about the glass's.", "atoms_in_the_cell": {"Hf": 19, "O": 68, "Ti": 6, "Zr": 9}, "structure": {"method": "A learned potential's quench, last relaxed in r²SCAN+rVV10 by our DFT code.", "cubic_cell_side_angstrom": 10.722, "positions_angstrom": {"Hf": [[4.34, 2.58, 5.28], [1.13, 2.42, 5.63], [0.29, 2.26, 2.42], [5.12, 8.24, 5.19], [2.71, 4.52, 2.68], [3.76, 0.04, 7.67], [0.69, 1.41, 9.4], [10.53, 7.61, 2.66], [10.62, 7.06, 7.81], [9.2, 3.1, 7.34], [5.64, 5.14, 3.55], [3.53, 2.34, 0.08], [5.37, 0.17, 2.57], [2.46, 0.1, 4.07], [3.79, 7.85, 2.03], [6.35, 0.17, 10.19], [2.14, 7.25, 4.98], [7.1, 8.34, 1.75], [1.93, 4.57, 7.92]], "O": [[0.52, 8.0, 9.56], [9.17, 1.35, 2.99], [8.12, 9.48, 0.2], [7.45, 4.29, 2.9], [3.96, 4.2, 4.2], [10.28, 3.17, 4.25], [3.4, 10.02, 2.24], [4.09, 8.98, 8.48], [10.27, 1.34, 0.58], [8.84, 10.01, 6.67], [7.42, 4.4, 0.32], [6.41, 7.27, 7.4], [10.68, 9.33, 1.0], [9.35, 5.95, 3.33], [4.7, 4.23, 1.83], [7.02, 8.97, 5.6], [6.21, 3.77, 5.09], [1.41, 5.41, 3.93], [2.76, 3.49, 6.4], [4.13, 1.26, 3.73], [8.25, 1.83, 6.14], [6.33, 6.5, 4.83], [2.96, 6.04, 1.28], [7.26, 10.27, 2.56], [1.83, 0.13, 8.15], [2.92, 5.95, 8.98], [5.48, 6.45, 10.0], [3.81, 7.13, 6.34], [7.67, 1.09, 0.8], [10.12, 10.5, 9.06], [0.9, 8.53, 6.89], [2.91, 1.11, 5.9], [1.08, 0.34, 2.53], [0.44, 5.48, 9.02], [7.61, 4.13, 8.04], [2.14, 2.91, 9.2], [5.38, 8.8, 3.23], [3.03, 9.1, 4.86], [5.05, 1.3, 0.95], [5.78, 6.59, 1.89], [4.59, 1.14, 9.21], [8.34, 6.88, 1.04], [9.78, 3.71, 1.45], [0.65, 0.4, 5.1], [0.18, 3.98, 6.68], [5.6, 9.39, 0.73], [9.09, 6.45, 6.62], [8.58, 4.31, 5.61], [4.79, 3.76, 10.04], [8.97, 8.85, 2.73], [2.04, 3.15, 1.3], [2.59, 8.4, 0.36], [8.92, 8.02, 8.68], [3.85, 6.72, 3.75], [0.09, 7.47, 4.65], [1.92, 2.54, 3.75], [6.57, 1.22, 4.26], [0.13, 6.22, 1.18], [1.78, 8.11, 2.8], [9.91, 2.88, 9.25], [5.42, 1.8, 6.87], [5.24, 4.84, 7.44], [1.27, 6.07, 6.52], [7.23, 1.9, 9.25], [6.77, 10.01, 8.3], [2.18, 0.67, 0.02], [0.05, 1.65, 7.3], [4.97, 10.12, 6.11]], "Ti": [[9.76, 9.07, 10.04], [8.76, 5.26, 1.73], [1.83, 9.95, 1.11], [8.94, 10.63, 1.85], [5.7, 5.14, 0.43], [7.69, 8.66, 7.44]], "Zr": [[8.05, 2.78, 4.24], [4.51, 7.07, 8.3], [0.09, 10.3, 6.86], [7.0, 5.44, 6.49], [5.81, 3.12, 8.4], [8.6, 2.66, 0.02], [6.89, 0.26, 6.04], [1.55, 6.56, 10.57], [10.31, 5.43, 5.08]]}}, "density": {"method": "The volume that VASP's r²SCAN+rVV10 gave after the learned potential's quench.", "known_error": "It was 4% from the measured density (root mean square) in 45 oxide glasses and dense films.", "g_per_cm3": 7.53}, "thermal_conductivity": {"method": "Calculated by the harmonic theory of Allen and Feldman, in r²SCAN+rVV10 without spin, by our plane-wave PAW DFT code. That relaxed the cell's atoms again at its volume, to 0.003 eV/Å, and found its force constants by perturbation theory, at 500 eV and Γ. They were interpolated to 4×4×4 wavevectors, with the long-ranged forces of the Born charges. A mode's diffusivity sums its couplings to the others by the heat flux, and we gave that sum's delta function a Gaussian's standard deviation of 1.2 meV, which is four spacings of the lower half of the modes. The modes have Bose–Einstein statistics, and the structure is frozen at every temperature. Anharmonicity, the long free paths of sound waves, any electrons' heat and a film's interfaces are left out.", "known_error": "It usually reads low, and it failed its check on films. For about 55 bulk oxide glasses at room temperature, it gave a median 0.8 of the measured value, and 0.65 to 1.1 for eight in ten. About a quarter of those were measured as diffusivities, which we multiplied by our own heat capacities. For 19 oxide and nitride films the median was 0.8 too, but that range was 0.5 to 1.6, and it predicted the changes between one laboratory's films no better than assuming none. In–Zn and In–Ga–Zn oxides read 0.45 to 0.75, and no oxide of Hf or Zr could be checked. Other temperatures are nearly unchecked, and the cold values can be much lower still, as Si₃N₄'s was at 100 K.", "at_300_k_w_per_m_k": 0.917, "along_x_y_and_z_at_300_k_w_per_m_k": [0.941, 0.946, 0.865], "by_temperature_w_per_m_k": {"100 K": 0.425, "150 K": 0.604, "200 K": 0.743, "250 K": 0.844, "300 K": 0.917, "400 K": 1.01, "500 K": 1.06, "600 K": 1.09}}, "dielectric_response": {"method": "Perturbation theory in r²SCAN+rVV10 by our DFT code, on a shifted 2×2×2 mesh, with the ions' part from the harmonic modes at Γ. One soft mode can dominate that part in a cell.", "known_error": "These weren't themselves checked against measurements. In 356 oxide cells both constants were a median 2% above those of a method in VASP, whose static constant erred by about 25% against measured oxides. That one was 1.6 to 1.8 times too high for five of nine films with much La or Zr, and only 0.4 to 0.6 of the four highest measured constants, those of Nb₂O₅, SrTa₂O₆, LaLuO₃ and a bismuth borate.", "electronic_dielectric_constant": 4.7, "static_dielectric_constant": 24.2, "mean_born_charges_e": {"Hf": 5.09, "O": -2.54, "Ti": 4.94, "Zr": 5.16}}, "notes_on_the_results": {"remarks": ["1 of the 6 melts showed Bragg peaks at first, and ended amorphous only when cooled again, faster."]}, "run_times": ["r²SCAN+rVV10 relaxation, perturbation theory with a field and Allen–Feldman sums in our DFT code (102 atoms): 661 s on 16 vCPUs (AMD EPYC)."]}